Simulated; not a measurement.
{"formula": "ZrPt3", "space_group": "P6_3/mmc", "property": "Seebeck coefficient against doping and temperature", "of": {"carriers": "electrons"}, "method": {"name": "Boltzmann equation at a constant relaxation time, on r²SCAN's bands with spin–orbit coupling", "program": "The DFT code and BoltzTraP2 26.3.1", "known_error": "In our tests on six undoped semimetals at 300 K, it had the wrong sign in four, and missed the measured coefficients by 9 to 177 μV/K. In later tests with the DFT code on ScAs and WSi₂, whose bands overlap by over 1 eV, it had the right signs, and missed their small coefficients by up to 7 μV/K. Our only test on a doped crystal whose bands overlap by over 0.1 eV in r²SCAN was Cu₃SbSe₄, which is really a semiconductor, and there it missed measured coefficients by up to 340 μV/K. Our checks add no k-points between the lines that a note describes, so a value can occasionally be off by several times what they show, above all where many bands cross near an edge, as in a supercell."}, "notes": ["Each mass is that of one parabolic band with as many electrons and the same conductivity or Seebeck coefficient. Those are of the electrons alone, and count the undoped crystal's own among them.", "The values without an axis are for grains of all orientations side by side.", "While one sign of carrier conducts, the coefficient depends on how the relaxation time changes with energy, and not on its length. The second set of values has scattering in proportion to the density of states, which in doped crystals missed measurements by more, nearly always falling short, and sometimes had the wrong sign. Among undoped semimetals it had the measured sign in CoSi, NbP, NbAs, TaAs and ScAs, but on r²SCAN's bands not in Fe₂VAl.", "Doping only moves the Fermi level in the static crystal's bands, which is crude at 10²¹ per cm³. Phonon drag and polarons are left out, and whether the crystal can be so doped or so heated isn't calculated."], "caution": "Some of these results are doubtful; see the notes after them.", "values": {"net_doping_per_cm3": [1e+18, 1e+19, 1e+20, 1e+21], "seebeck_coefficient_microvolt_per_K": {"300 K": [-4, -4, -4, -2], "600 K": [-5, -5, -6, -4], "900 K": [2, 2, 1, -3]}, "seebeck_coefficient_with_scattering_by_density_of_states_microvolt_per_K": {"300 K": [13, 13, 13, 22], "600 K": [21, 21, 23, 33], "900 K": [18, 19, 21, 36]}, "seebeck_coefficient_by_axis_microvolt_per_K": {"a": {"300 K": [6, 6, 6, 10], "600 K": [16, 16, 16, 17], "900 K": [32, 31, 30, 25]}, "c": {"300 K": [-15, -15, -14, -11], "600 K": [-28, -28, -27, -20], "900 K": [-31, -31, -31, -25]}}, "conductivity_over_relaxation_time_1e18_per_ohm_m_s": {"300 K": [75, 75, 76, 80], "600 K": [75, 75, 75, 79], "900 K": [76, 76, 76, 78]}, "conductivity_over_relaxation_time_by_axis_1e18_per_ohm_m_s": {"a": {"300 K": [57, 57, 56, 51], "600 K": [58, 58, 57, 51], "900 K": [59, 59, 58, 52]}, "c": {"300 K": [110, 110, 110, 140], "600 K": [110, 110, 110, 140], "900 K": [110, 110, 110, 130]}}, "undoped_seebeck_coefficient_microvolt_per_K": {"300 K": -4, "600 K": -5, "900 K": 2}, "undoped_seebeck_coefficient_with_scattering_by_density_of_states_microvolt_per_K": {"300 K": 13, "600 K": 21, "900 K": 18}, "undoped_seebeck_coefficient_by_axis_microvolt_per_K": {"a": {"300 K": 6, "600 K": 16, "900 K": 32}, "c": {"300 K": -15, "600 K": -28, "900 K": -31}}, "undoped_conductivity_over_relaxation_time_1e18_per_ohm_m_s": {"300 K": 75, "600 K": 75, "900 K": 76}, "undoped_conductivity_over_relaxation_time_by_axis_1e18_per_ohm_m_s": {"a": {"300 K": 57, "600 K": 58, "900 K": 59}, "c": {"300 K": 110, "600 K": 110, "900 K": 110}}, "undoped_carriers_of_each_sign_per_cm3": {"300 K": 5.2e+20, "600 K": 5.6e+20, "900 K": 6.6e+20}, "fermi_level_above_the_conduction_band_bottom_eV": {"300 K": [0.18, 0.18, 0.2, 0.31], "600 K": [0.18, 0.18, 0.19, 0.3], "900 K": [0.17, 0.17, 0.19, 0.29]}, "conductivity_mass_in_electron_masses": {"300 K": [0.59, 0.59, 0.61, 0.77], "600 K": [0.65, 0.65, 0.66, 0.83], "900 K": [0.74, 0.74, 0.75, 0.91]}, "seebeck_mass_in_electron_masses": {"300 K": [1.1, 1.1, 1.1, 0.99], "600 K": [1.1, 1.1, 1.1, 1.0], "900 K": [1.1, 1.1, 1.1, 1.0]}, "highest_power_factor_over_relaxation_time_1e10_W_per_m_K2_s": {"300 K": null, "600 K": 0.25, "900 K": null}, "doping_at_that_power_factor_per_cm3": {"300 K": null, "600 K": 2e+20, "900 K": null}, "seebeck_coefficient_at_that_power_factor_microvolt_per_K": {"300 K": null, "600 K": -6, "900 K": null}, "overlap_of_these_bands_eV": 0.67}, "structure": {"cell": {"a": 5.688, "c": 9.296}, "sites": [["Zr", "2a", 0, 0, 0], ["Zr", "2c", "1/3", "2/3", 0.25], ["Pt", "6g", 0.5, 0, 0], ["Pt", "6h", 0.8298, 0.6596, 0.25]], "relaxed_in": "r²SCAN", "starting_structure": "a calculated one from the Materials Project"}, "ground_state": {"method": "r²SCAN", "program": "dft", "energy_above_hull_meV_per_atom": 0, "magnetic_order": "none"}, "notes_on_the_results": {"notes": ["The undoped crystal's own electrons and holes change the coefficient by 10 μV/K or more up to 10²¹ per cm³ at 300 K, up to 10²¹ at 600 K and up to 10²¹ at 900 K, and the second set's often at heavier doping and lower temperature too. Those values, of which some even have their sign reversed, hang on the overlap, and on giving electrons and holes the same relaxation time.", "The bands have an overlap of 0.67 eV, against an overlap of 0.85 eV without spin–orbit coupling. A narrow gap or an overlap can change much with the method, and these results with it.", "Within 0.3 eV of their bottom, the conduction bands have minima at K (2 valleys). Valleys with a barrier of under 15 meV between them count as one. Where two bands cross, the interpolation can make the crossing look like a valley.", "The sums count the calculated bands' states within 1.2 eV of the band edges, with BoltzTraP2's limit on the Fermi function's argument (fd._FD_XMAX) set to 60. For the second set, our script finds the mean squared velocity at each energy in bins of 0.005 meV, on up to eight randomly shifted k-meshes.", "BoltzTraP2 interpolated the bands from 1,848 k-points that symmetry leaves distinct, and misses further points in and around the overlap by about 2 meV. The crystal's lattice planes lie up to 9.3 Å apart, so each k-point near a band edge was put on a line of 16 across the zone, at right angles to those planes. As a check, the sums were repeated with lines of half as many, and with a Fourier series that is smoother from one line to the next, and on a coarser mesh of the interpolated bands, each time with other random shifts. That changes the given tables of Seebeck coefficients and conductivities by 2% or less, with a coefficient's size taken as at least 86 μV/K and at most 500. Any that it changes by over 5%, or doesn't give, is null, as is an axis's coefficient wherever its conductivity is. So is any mass or power factor that rests on one, or itself changes by over 10%, or whose best doping isn't settled.", "If the real crystal has a gap, even HSE06 may leave it too narrow or closed, since the structure was relaxed without one, which can move the bonds that set it.", "The undoped values hang on the overlap, and the coefficient above all on the assumption that electrons and holes have the same relaxation time. At 300 and 600 K the two sets disagree even in its sign, so the bands alone don't settle it.", "The highest power factor is sought among the dopings of 10¹⁷ to 10²¹ per cm³ that give the coefficient the carriers' own sign, and leave the Fermi level within 0.5 eV of the overlap. At 600 K its coefficient is under 100 μV/K in size, so the carriers' own conduction of heat would leave a poor thermoelectric."]}, "run_times": {"this_property": ["r²SCAN+SOC single point with band energies, 6 runs (16 atoms, 320 k-points): from 59 s (bands at 24 k-points) to 92 s (bands at 135 k-points) on 16 vCPUs (AMD EPYC), summing to 8.2 min.", "r²SCAN+SOC single point with band energies, 9 runs (16 atoms, 320 k-points): from 93 s (bands at 139 k-points) to 3.4 min (bands at 138 k-points) on 16 vCPUs (Intel Xeon), summing to 19 min.", "BoltzTraP2, band interpolation and Boltzmann transport, 4 runs (16 atoms, 25 bands): from 66 s to 2.3 min (both of those: 1,848 irreducible k-points) on 4 vCPUs (AMD EPYC), summing to 6.7 min.", "BoltzTraP2, band interpolation and search for valleys (16 atoms, 25 bands, 608 irreducible k-points): 14 s on 4 vCPUs (AMD EPYC).", "Together these used 7.8 vCPU-hours."]}}